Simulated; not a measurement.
{"formula": "CuCr2Te4", "space_group": "Fd-3m", "property": "Raman spectrum", "method": {"name": "harmonic modes at Γ, from force constants by displacements in r²SCAN+rVV10", "program": "The DFT code, with our own scripts for the modes and their symmetries", "known_error": "In our tests on 8 metals, half of 23 measured Raman lines were met within 2.1%, but three were 13 to 15% off."}, "notes": ["Only a few kinds of bond are examined in naming a mode's motion, so it may also stretch others.", "The lines' areas aren't calculated.", "Scattering by magnons is left out.", "The k-points can move a metal's low modes far: in our tests a denser mesh raised one by half in one metal, and made a large imaginary one real in another.", "The values leave out spin–orbit coupling.", "The remaining notes are on the crystal's structure and ground state.", "r²SCAN+rVV10 can give a metal moments that are too large, or that the real one lacks, and can choose the wrong order."], "caution": "Some of these results are doubtful; see the notes after them.", "values": {"lines_allowed_by_symmetry": 5, "strongest_line_cm-1": null, "strongest_line_percent_of_area": null, "strongest_line_efficiency_1e-9_per_cm_per_sr": null, "total_efficiency_1e-9_per_cm_per_sr": null, "lines": [{"frequency_cm-1": 92, "symmetry": "T2g", "kinetic_energy_and_motion": "Te 60%, Cu 40%"}, {"frequency_cm-1": 106, "symmetry": "Eg", "kinetic_energy_and_motion": "Te 100%"}, {"frequency_cm-1": 130, "symmetry": "T2g", "kinetic_energy_and_motion": "Te 95%"}, {"frequency_cm-1": 168, "symmetry": "A1g", "kinetic_energy_and_motion": "Te 100%"}, {"frequency_cm-1": 186, "symmetry": "T2g", "kinetic_energy_and_motion": "Cu 56%, Te 44%; stretches Cu–Te"}], "optical_modes_by_where_symmetry_allows_them": {"Raman": "A1g + Eg + 3T2g", "infrared": "4T1u", "neither Raman nor infrared": "2A2u + 2Eu + T1g + 2T2u"}}, "structure": {"origin_choice": 2, "cell": {"a": 11.141}, "sites": [["Cu", "8a", 0.125, 0.125, 0.125], ["Cr", "16d", 0.5, 0.5, 0.5], ["Te", "32e", 0.2562, 0.2562, 0.2562]], "relaxed_in": "r²SCAN+rVV10", "starting_structure": "a calculated one from the Materials Project"}, "ground_state": {"method": "r²SCAN+rVV10", "program": "dft", "energy_above_hull_meV_per_atom": 0, "magnetic_order": "ferromagnetic"}, "notes_on_the_results": {"notes": ["In r²SCAN+rVV10 the crystal has no gap, so any laser would be in resonance.", "A separate calculation of its harmonic spectrum, by frozen waves, found no imaginary mode at its own wavevectors."]}, "run_times": {"this_property": ["r²SCAN+rVV10 finite-difference Γ-point phonons with their ground state (14 atoms, 7×7×7 k-mesh, spin-polarised): 6.4 min on 16 vCPUs (AMD EPYC)."]}}